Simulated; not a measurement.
{"formula": "RbKSiSeS2", "space_group": "C2/m", "property": "refractive index and optical absorption", "method": {"name": "r²SCAN+rVV10 by independent particles, moved to HSE06's gap, without excitons, local fields, phonons or spin–orbit coupling", "program": "dft", "known_error": "In our tests on 54 crystals with direct gaps over 1.2 eV, it missed the refractive index measured below the gap by 3% on average, while Abbe numbers were about a quarter too high, and absorption near the edge was often only half the measured."}, "notes": ["The onsets share the error of HSE06's gap. In our tests on 150 semiconductors to which it gave 1 to 4 eV, HSE06 missed the measured gap by 0.3 eV on average, and was up to about 1 eV too narrow in ionic ones.", "Coordinates of k are in the reciprocal axes of the conventional cell.", "The remaining notes are on the crystal's structure and ground state.", "The gap in r²SCAN+rVV10 is typically 20 to 30% too narrow, by our tests."], "values": {"refractive_index_at_long_wavelengths": 1.95, "electronic_permittivity": 3.79, "refractive_index_at_589_nm": 2.0, "refractive_index_at_589_nm_by_polarisation": {"along b": 1.92, "perpendicular to the bc plane": 2.02, "along c": 2.08}, "birefringence_at_long_wavelengths": 0.133, "birefringence_at_589_nm": 0.159, "abbe_number": 22, "onset_of_direct_absorption_at_1_per_μm_eV": 4.07, "onset_above_band_gap_eV": 0.66, "onset_of_direct_absorption_at_10_per_μm_eV": 4.64, "direct_absorption_at_589_nm_per_μm": 0, "efficiency_of_an_ideal_solar_cell_0.5_μm_thick_by_direct_absorption_percent": 0.1}, "structure": {"cell": {"a": 13.199, "b": 6.767, "c": 9.619, "beta": 126.49}, "sites": [["Rb", "4i", 0.2076, 0, 0.8265], ["K", "4i", 0.4219, 0, 0.6346], ["Si", "4i", 0.1187, 0, 0.1804], ["Se", "4i", 0.113, 0, 0.4061], ["S", "4g", 0, 0.2396, 0], ["S", "4i", 0.2951, 0, 0.2317]], "relaxed_in": "r²SCAN+rVV10", "starting_structure": "a calculated one from the Open Quantum Materials Database"}, "ground_state": {"method": "r²SCAN+rVV10", "program": "dft", "energy_above_hull_meV_per_atom": 0, "magnetic_order": "none"}, "notes_on_the_results": {"notes": ["Every transition is moved up by 0.67 eV, which makes the least direct gap 3.61 eV, as in HSE06. The band gap in HSE06 is 3.41 eV, and without phonons nothing is absorbed between the two.", "The transition across r²SCAN+rVV10's least direct gap, at the zone-boundary point k = (1, 0, −0.5), is forbidden or nearly so: its Kane energy 2|p|²/m is under 0.01 eV. The first transition at that point whose mean Kane energy is 1 eV or more lies 1.07 eV higher.", "Direct absorption that is under 1 per μm, but can still matter in a thick piece, begins at the least direct gap of 3.61 eV.", "Some polarisation reaches 1 per μm at 3.94 eV, and at 4.43 eV all of them do, a spread of 0.49 eV. The first polarisation lies nearly perpendicular to the ab plane and the last along b, 90° apart.", "Up to 11 eV, the mean ε₂, smoothed by 0.1 eV, has a peak of 7.4 at 8.3 eV."]}, "run_times": {"this_property": ["HSE06 single point with band energies (12 atoms, 36 k-points, bands at 4 k-points): 19 s on 16 vCPUs (AMD EPYC).", "r²SCAN+rVV10 single point with independent-particle optics (12 atoms, 48 k-points, 112 bands, k·p interpolation between the k-points): 58 s on 4 vCPUs (AMD EPYC).", "r²SCAN+rVV10 single point with independent-particle optics (12 atoms, 48 k-points, 1 k-point for the optics, 27 empty bands): 33 s on 4 vCPUs (AMD EPYC).", "Together these used 11 vCPU-minutes."]}}